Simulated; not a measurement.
{"formula": "Ti3Pt7", "space_group": "C2/m", "property": "plasma frequency and Fermi velocity", "method": {"name": "r²SCAN", "program": "The DFT code and BoltzTraP2 26.3.1", "known_error": "In our tests on 28 metals, its plasma frequencies missed the measured ones by 13% in the median and were mostly too high, most of all in the magnets Fe and FeSn, at 1.7 and 2.6 times the measured."}, "notes": ["BoltzTraP2 interpolated the bands from 2731 irreducible k-points. The sums over the Fermi surface are at 300 K, without spin–orbit coupling. The plasma frequency is Drude's, unscreened. All electrons are taken to have one mean free path λ, which isn't calculated. Correlations that make electrons heavier are left out."], "values": {"plasma_frequency_eV": 2.24, "rms_fermi_velocity_1e5_m_per_s": 2.71, "resistivity_times_mean_free_path_1e-16_ohm_m2": 32.2, "lowest_plasma_frequency_eV": 1.41, "highest_plasma_frequency_eV": 2.75, "resistivity_times_mean_free_path_along_best_axis_1e-16_ohm_m2": 22.3, "resistivity_times_mean_free_path_along_worst_axis_1e-16_ohm_m2": 67.6}, "structure": {"cell": {"a": 14.22, "b": 3.942, "c": 5.531, "beta": 102.05}, "sites": [["Ti", "2a", 0, 0, 0], ["Ti", "4i", 0.1952, 0, 0.6257], ["Pt", "2c", 0, 0, 0.5], ["Pt", "4i", 0.2014, 0, 0.1224], ["Pt", "4i", 0.395, 0, 0.6866], ["Pt", "4i", 0.4034, 0, 0.1951]], "relaxed_in": "r²SCAN", "starting_structure": "a calculated one from the Alexandria database"}, "ground_state": {"method": "r²SCAN", "program": "dft", "energy_above_hull_meV_per_atom": 16, "magnetic_order": "none"}, "notes_on_the_results": {"notes": ["The plasma frequency is 2.75 eV at 3° from c, 2.33 along b and 1.41 at 3° from the normal to the bc plane, with a root mean square of 2.24. On their own k-mesh, these sums have 0.40 states per eV and atom at the Fermi level.", "The resistivity times λ is 22.3 × 10⁻¹⁶ Ω m² at 4° from c, 29.8 along b and 67.6 at 4° from the normal to the bc plane, with a harmonic mean of 32.2."]}, "run_times": {"this_property": ["r²SCAN single point with band energies, 9 runs (10 atoms, 315 k-points): from 12 s (bands at 164 k-points) to 34 s (bands at 1,101 k-points) on 16 vCPUs (AMD EPYC), summing to 3.2 min.", "BoltzTraP2, band interpolation and Boltzmann transport, 4 runs (10 atoms, 7 bands): from 3 s (164 irreducible k-points) to 25 s (2,731 irreducible k-points) on 4 vCPUs (AMD EPYC), summing to 37 s.", "Together these used 54 vCPU-minutes."]}}